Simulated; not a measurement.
{"material": "amorphous Hf₆₁Nb₃₄Si₅ oxide", "nominal_atomic_percent": {"Hf": 19.24, "Nb": 10.73, "O": 68.45, "Si": 1.58}, "how_its_cells_were_made": "The learned potential PET-MAD-S 1.6 cooled 6 melts of about 100 atoms (starting temperature 4200 to 4500 K) at 92 to 99 K/ps, with its pressure corrected to DFT's, to 45% of their starting temperature, and then to 300 K in a few ps. VASP, in r²SCAN+rVV10 without spin, then relaxed each glass's atoms and volume at 0 K. Springs kept the hot anions from pairing. So fast a quench leaves more disorder than a real glass has, and the composition may really crystallise or unmix.", "cell": "Number 1 of 6. One cell's values scatter about the glass's.", "atoms_in_the_cell": {"Hf": 19, "Nb": 10, "O": 67, "Si": 2}, "structure": {"method": "A learned potential's quench, last relaxed in r²SCAN+rVV10 by our DFT code.", "cubic_cell_side_angstrom": 11.261, "positions_angstrom": {"Hf": [[8.39, 9.97, 10.66], [2.65, 10.14, 1.5], [6.54, 7.98, 8.3], [7.34, 6.32, 1.28], [4.43, 7.31, 5.16], [8.95, 6.43, 6.99], [9.0, 10.99, 6.72], [1.29, 4.72, 9.98], [8.66, 9.12, 2.69], [3.37, 8.94, 7.77], [1.29, 6.36, 7.11], [8.36, 4.66, 9.72], [7.61, 1.4, 9.02], [11.08, 0.12, 0.94], [5.22, 10.31, 10.37], [5.19, 9.87, 3.17], [2.57, 1.23, 6.04], [3.46, 6.48, 2.12], [2.13, 7.7, 10.48]], "Nb": [[10.06, 2.48, 3.98], [2.4, 1.32, 9.75], [1.88, 4.3, 3.99], [4.99, 3.01, 8.07], [11.25, 10.77, 4.11], [10.68, 3.03, 7.36], [10.25, 7.49, 0.2], [0.03, 9.82, 9.08], [5.42, 11.01, 6.46], [4.88, 5.44, 10.62]], "O": [[7.42, 5.11, 2.81], [4.91, 7.63, 7.16], [3.48, 10.87, 3.08], [10.01, 0.7, 5.15], [7.58, 7.47, 3.18], [6.94, 0.24, 10.63], [7.98, 8.21, 6.98], [2.57, 8.09, 1.26], [0.8, 2.08, 6.6], [9.91, 9.45, 4.29], [11.16, 2.1, 9.14], [6.83, 3.37, 8.81], [5.89, 1.2, 7.91], [8.76, 2.58, 10.26], [9.87, 3.36, 5.71], [0.74, 4.45, 8.05], [8.6, 2.67, 3.14], [0.49, 6.42, 10.91], [10.59, 4.24, 10.41], [4.72, 9.96, 1.01], [1.43, 11.03, 5.19], [5.27, 6.3, 1.23], [8.66, 5.91, 5.12], [4.09, 0.76, 10.16], [7.67, 6.28, 8.67], [10.38, 7.8, 1.95], [9.68, 8.55, 9.84], [10.82, 2.01, 0.59], [4.83, 4.05, 6.72], [7.09, 10.24, 2.95], [3.32, 5.95, 4.13], [8.15, 8.26, 0.79], [9.31, 10.44, 1.24], [5.2, 6.76, 9.53], [6.7, 8.92, 10.11], [1.83, 0.27, 0.29], [5.36, 9.88, 8.17], [4.61, 1.14, 5.58], [5.05, 9.48, 5.21], [2.61, 7.71, 6.28], [2.32, 4.81, 2.22], [10.28, 11.04, 10.27], [1.4, 11.15, 8.94], [6.07, 6.25, 4.95], [9.0, 5.98, 0.04], [4.32, 3.95, 9.62], [7.19, 10.98, 5.89], [2.04, 2.96, 10.55], [0.15, 3.74, 3.44], [3.32, 10.71, 6.95], [10.94, 0.98, 2.89], [8.21, 10.71, 8.59], [3.07, 5.89, 0.01], [1.22, 5.22, 5.5], [10.6, 9.97, 7.38], [1.43, 8.51, 8.58], [3.58, 9.04, 9.89], [9.08, 1.6, 7.56], [2.29, 6.22, 8.93], [0.81, 10.14, 2.42], [6.72, 4.93, 11.05], [4.5, 8.01, 3.19], [2.6, 2.71, 4.6], [10.76, 7.03, 7.2], [3.13, 2.01, 8.0], [0.6, 9.01, 11.01], [9.38, 4.55, 7.97]], "Si": [[7.43, 6.09, 4.12], [10.38, 2.62, 10.46]]}}, "density": {"method": "The volume that VASP's r²SCAN+rVV10 gave after the learned potential's quench.", "known_error": "It was 4% from the measured density (root mean square) in 45 oxide glasses and dense films.", "g_per_cm3": 6.34}, "thermal_conductivity": {"method": "Calculated by the harmonic theory of Allen and Feldman, in r²SCAN+rVV10 without spin, by our plane-wave PAW DFT code. That relaxed the cell's atoms again at its volume, to 0.003 eV/Å, and found its force constants by perturbation theory, at 500 eV and Γ. They were interpolated to 4×4×4 wavevectors, with the long-ranged forces of the Born charges. A mode's diffusivity sums its couplings to the others by the heat flux, and we gave that sum's delta function a Gaussian's standard deviation of 1.2 meV, which is four spacings of the lower half of the modes. The modes have Bose–Einstein statistics, and the structure is frozen at every temperature. Anharmonicity, the long free paths of sound waves, any electrons' heat and a film's interfaces are left out.", "known_error": "It usually reads low, and it failed its check on films. For about 55 bulk oxide glasses at room temperature, it gave a median 0.8 of the measured value, and 0.65 to 1.1 for eight in ten. About a quarter of those were measured as diffusivities, which we multiplied by our own heat capacities. For 19 oxide and nitride films the median was 0.8 too, but that range was 0.5 to 1.6, and it predicted the changes between one laboratory's films no better than assuming none. In–Zn and In–Ga–Zn oxides read 0.45 to 0.75, and no oxide of Hf or Zr could be checked. Other temperatures are nearly unchecked, and the cold values can be much lower still, as Si₃N₄'s was at 100 K.", "at_300_k_w_per_m_k": 0.618, "along_x_y_and_z_at_300_k_w_per_m_k": [0.687, 0.611, 0.555], "by_temperature_w_per_m_k": {"100 K": 0.306, "150 K": 0.416, "200 K": 0.502, "250 K": 0.569, "300 K": 0.618, "400 K": 0.682, "500 K": 0.719, "600 K": 0.741}}, "dielectric_response": {"method": "Perturbation theory in r²SCAN+rVV10 by our DFT code, on a shifted 2×2×2 mesh, with the ions' part from the harmonic modes at Γ. One soft mode can dominate that part in a cell.", "known_error": "These weren't themselves checked against measurements. In 356 oxide cells both constants were a median 2% above those of a method in VASP, whose static constant erred by about 25% against measured oxides. That one was 1.6 to 1.8 times too high for five of nine films with much La or Zr, and only 0.4 to 0.6 of the four highest measured constants, those of Nb₂O₅, SrTa₂O₆, LaLuO₃ and a bismuth borate.", "electronic_dielectric_constant": 3.81, "static_dielectric_constant": 14.5, "mean_born_charges_e": {"Hf": 4.88, "Nb": 5.4, "O": -2.3, "Si": 3.56}}, "run_times": ["r²SCAN+rVV10 relaxation, perturbation theory with a field and Allen–Feldman sums in our DFT code (98 atoms): 938 s on 16 vCPUs (Intel Xeon)."]}